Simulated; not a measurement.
{"formula": "Ba3MgRe2N6", "space_group": "P-3m1", "property": "relaxed structure and formation energy", "method": {"name": "r²SCAN", "program": "dft", "known_error": "On compounds other than oxides and halides in our tests, it missed measured formation enthalpies by 0.06 eV per atom and volumes by 1.6% on average. Its competing phases and elements may have used any of our builds. Put on one zero, their energies agreed within 0.13 meV per atom in nine of ten, but about one magnetic run in fifty ended in another state."}, "notes": ["A learned potential took the relaxation's first steps, and DFT finished it. No distortion of lower symmetry was looked for, except any that an order of spins or orbitals brings, so the crystal may be unstable against one.", "The values with spin–orbit coupling rest on a further run, with no atom moved. All the others leave it out.", "The hull is built from a list of measured and predicted phases of these elements, in the same method. Most of those were relaxed by a learned potential and then loosely by DFT, which in a few left the potential's cell as it was.", "In our tests the cohesive energies of 22 transition metals missed by 0.4 eV per atom on average, and a compound carries its elements' errors in proportion.", "A label such as Ba1 counts that element's sites, in the structure's order.", "The formation energy is relative to bcc Ba, hcp Mg, hcp Re and N₂ molecules.", "Our list of phases has no other structure of this formula, so none was compared.", "The gap in r²SCAN is typically 20 to 30% too narrow, by our tests."], "structure": {"cell": {"a": 6.12, "c": 7.121}, "sites": [["Ba", "1a", 0, 0, 0], ["Ba", "2d", "1/3", "2/3", 0.3014], ["Mg", "1b", 0, 0, 0.5], ["Re", "2d", "1/3", "2/3", 0.7527], ["N", "6i", 0.1694, 0.8306, 0.697]], "relaxed_in": "r²SCAN", "before_relaxation": {"source": "a calculated one from the Alexandria database", "space_group": "P-3m1", "cell": {"a": 6.176, "c": 7.179}, "sites": [["Ba", "1a", 0, 0, 0], ["Ba", "2d", "1/3", "2/3", 0.2992], ["Mg", "1b", 0, 0, 0.5], ["Re", "2d", "1/3", "2/3", 0.7531], ["N", "6i", 0.169, 0.831, 0.6971]]}}, "values": {"formation_energy_eV_per_atom": -0.89, "energy_above_hull_meV_per_atom": 0, "cohesive_energy_eV_per_atom": 5.19, "band_gap_eV": 1.48, "gap_is_direct": false, "least_direct_gap_eV": 1.49, "density_g_per_cm3": 6.42, "volume_Å3_per_atom": 19.25, "magnetic_order": "none", "formation_energy_with_spin_orbit_eV_per_atom": -0.88, "band_gap_with_spin_orbit_eV": 1.43, "least_direct_gap_with_spin_orbit_eV": 1.43, "dimensions_of_bonding": 3, "is_polar": false, "nearest_neighbours_Å": {"Re–N": 1.78, "Mg–N": 2.28, "Ba–N": 2.81}, "neighbours": {"Ba1": "6 N at 2.81 Å", "Ba2": "9 N (6 at 3.06 and 3 at 3.31 Å) and 1 Re at 3.21 Å", "Mg": "6 N at 2.28 Å [MgN₆ octahedron, angles 86 to 94°]", "Re": "3 N at 1.78 Å [ReN₃, with angles of 115°]", "N": "1 Re at 1.78 Å, 1 Mg at 2.28 Å and 4 Ba (1 at 2.81, 2 at 3.06 and 1 at 3.31 Å)"}, "shortest_distances_of_other_pairs_Å": {"Ba–Mg": 3.56, "Mg–Re": 3.97}, "lowest_mixture_of_other_formulas": [{"formula": "Ba3ReN4", "space_group": "Pbca", "share_of_atoms": 0.567, "formation_energy_eV_per_atom": -0.973, "structure_is_by_analogy": true}, {"formula": "Mg4ReN5", "space_group": "P-1", "share_of_atoms": 0.208, "formation_energy_eV_per_atom": -0.832, "structure_is_from": "our own calculations"}, {"formula": "BaReN3", "space_group": "Pbcm", "share_of_atoms": 0.188, "formation_energy_eV_per_atom": -0.698, "structure_is_from": "our own calculations"}, {"formula": "Re", "share_of_atoms": 0.037}], "energy_above_that_mixture_meV_per_atom": -34}, "notes_on_the_results": {"notes": ["Through its 6 N, Ba1 shares faces with 2 Mg, edges with 6 Ba, and corners with 6 Ba (Ba–N–Ba 172°) and 6 Re. Through its 9 N, Ba2 shares faces with 3 Ba, 3 Mg and 1 Re, edges with 3 Ba and 3 Re, and corners with 9 Ba. Through its 6 N, Mg shares faces with 8 Ba, and corners with 6 Re. Through its 3 N, Re shares a face with 1 Ba, edges with 3 Ba, and corners with 3 Ba and 3 Mg.", "The relaxed crystal is itself among the listed phases, one from Alexandria.", "No moments survive from a start with parallel spins.", "The band gap is indirect, from Γ to A. The least direct gap lies at A."]}, "run_times": {"relaxation_and_ground_state": ["The learned potential PET-MAD, first guess at the structure, which DFT may not use (12 atoms): 17 s on 4 vCPUs (AMD EPYC).", "r²SCAN single point, 3 runs (12 atoms): from 6 s (36 k-points) to 16 s (4×4×4 k-mesh, spin-polarised) on 4 vCPUs (Intel Xeon), summing to 34 s.", "r²SCAN relaxation (12 atoms, 4×4×4 k-mesh, 6 steps): 21 s on 4 vCPUs (Intel Xeon).", "r²SCAN single point with band energies, 2 runs (12 atoms, 4×4×4 k-mesh): 8 s (bands at 7 k-points) and 16 s (bands at 39 k-points) on 4 vCPUs (Intel Xeon).", "r²SCAN+SOC single point with band energies (12 atoms, 36 k-points, bands at 9 k-points): 13 s on 16 vCPUs (Intel Xeon).", "Together these used 9.9 vCPU-minutes."]}}